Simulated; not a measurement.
{"formula": "Cs2SnO2", "space_group": "P2_12_12_1", "property": "electric field gradients and quadrupole couplings", "method": {"name": "r²SCAN+rVV10", "program": "dft", "known_error": "In our tests on 74 crystals, 83 quadrupole couplings of various elements lay typically 10% from the measured ones, and within 25% four times in five, though small ones can be far off."}, "notes": ["The gradients are for atoms at rest. Vzz is the tensor's principal value of largest size. A coupling is the size of eQVzz/h, for the isotope's tabulated quadrupole moment Q (Stone, IAEA, INDC(NDS)-0833, 2021). A site's number counts its element's sites in the structure's order.", "Spin–orbit coupling is left out, which can move the gradients at and beside Sn. In our tests it moved some heavy elements' by next to nothing, and Bi's in Bi₂Se₃ by over half.", "The remaining notes are on the crystal's structure and ground state.", "The gap in r²SCAN+rVV10 is typically 20 to 30% too narrow, by our tests."], "caution": "Some of these results are doubtful; see the notes after them.", "structure": {"cell": {"a": 5.919, "b": 7.734, "c": 11.695}, "sites": [["Cs", "4a", 0.0064, 0.1445, 0.2392], ["Cs", "4a", 0.0095, 0.6047, 0.5874], ["Sn", "4a", 0.0027, 0.1153, 0.5583], ["O", "4a", 0.0185, 0.9239, 0.4437], ["O", "4a", 0.1682, 0.7923, 0.0444]], "relaxed_in": "r²SCAN+rVV10", "starting_structure": "a guess, made by putting other elements into another crystal's structure, and relaxing or resizing it with learned potentials"}, "values": {"sites": {"Cs1": {"Vzz_1e21_V_per_m2": -16.9, "asymmetry": 0.6, "isotope": "133Cs", "quadrupole_coupling_size_MHz": 1.4, "highest_NQR_line_MHz": 0.289}, "Cs2": {"Vzz_1e21_V_per_m2": -12.1, "asymmetry": 0.85, "isotope": "133Cs", "quadrupole_coupling_size_MHz": 1.01, "highest_NQR_line_MHz": 0.199}, "Sn": {"Vzz_1e21_V_per_m2": -24.1, "asymmetry": 0.35}, "O1": {"Vzz_1e21_V_per_m2": 6.63, "asymmetry": 0.05, "Vzz_axis": "towards a neighbouring Sn", "isotope": "17O", "quadrupole_coupling_size_MHz": 4.1, "highest_NQR_line_MHz": 1.23}, "O2": {"Vzz_1e21_V_per_m2": 7.85, "asymmetry": 0.58, "Vzz_axis": "at 21° to its shortest bond (to Sn)", "isotope": "17O", "quadrupole_coupling_size_MHz": 4.86, "highest_NQR_line_MHz": 1.38}}}, "ground_state": {"method": "r²SCAN+rVV10", "program": "dft", "energy_above_hull_meV_per_atom": 0, "magnetic_order": "none"}, "notes_on_the_results": {"notes": ["By Löwdin's projections, O1's p orbital along the axis of Vzz holds 1.54 electrons, and the two across it 1.71 each on average; O2's p orbital along the axis of Vzz holds 1.52 electrons, and the two across it 1.74 each on average. These counts move charge from anions to cations, so they compare only between sites with like neighbours, and to about 0.03 electron. In our tests such counts followed large changes of a gradient, but not always those of about 10%.", "Where the asymmetry is near 1, Vzz's sign and axis say little."]}, "run_times": {"this_property": ["r²SCAN+rVV10 single point with electric field gradients (20 atoms, 80 k-points): 11 s on 16 vCPUs (AMD EPYC).", "r²SCAN+rVV10 single point (20 atoms, 80 k-points): 32 s on 16 vCPUs (Intel Xeon).", "Together these used 11 vCPU-minutes."]}}